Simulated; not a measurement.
{"formula": "Ag2GeTe3", "space_group": "Cmc2_1", "property": "relaxed structure and formation energy", "method": {"name": "r²SCAN+rVV10", "program": "dft", "known_error": "On compounds with a large volume per atom in our tests, it missed measured formation enthalpies by 0.06 eV per atom and volumes by 1.7% on average. Its competing phases and elements may have used any of our builds. Put on one zero, their energies agreed within 0.13 meV per atom in nine of ten, but about one magnetic run in fifty ended in another state."}, "notes": ["A learned potential took the relaxation's first steps, and DFT finished it. No distortion of lower symmetry was looked for, except any that an order of spins or orbitals brings, so the crystal may be unstable against one.", "The values with spin–orbit coupling rest on a further run, with no atom moved. All the others leave it out.", "The hull is built from a list of measured and predicted phases of these elements, in the same method. Most of those were relaxed by a learned potential and then loosely by DFT, which in a few left the potential's cell as it was.", "In our tests the cohesive energies of 22 transition metals missed by 0.4 eV per atom on average, and a compound carries its elements' errors in proportion.", "A label such as Te1 counts that element's sites, in the structure's order.", "The formation energy is relative to fcc Ag, diamond Ge and trigonal Te.", "Its two gaps alone don't show whether spin–orbit coupling has inverted the bands.", "r²SCAN+rVV10 puts Cu's and Ag's filled d levels too high, so such a compound's gap is typically 0.6 to 1.1 eV too narrow, and can close.", "With spin–orbit coupling a gap in r²SCAN+rVV10 is usually too narrow, unless the bands are inverted, so it needn't be nearer the real one than the gap without."], "caution": "Some of these results are doubtful; see the notes after them.", "structure": {"cell": {"a": 13.237, "b": 7.665, "c": 7.277}, "sites": [["Ag", "8b", 0.1619, 0.1603, 0], ["Ge", "4a", 0, 0.3379, 0.4751], ["Te", "4a", 0, 0.3388, 0.8473], ["Te", "8b", 0.1621, 0.1807, 0.3775]], "relaxed_in": "r²SCAN+rVV10", "before_relaxation": {"source": "a calculated one from the Alexandria database", "space_group": "Cmc2_1", "cell": {"a": 13.452, "b": 7.784, "c": 7.38}, "sites": [["Ag", "8b", 0.1633, 0.1635, 0], ["Ge", "4a", 0, 0.3355, 0.4772], ["Te", "4a", 0, 0.3399, 0.8504], ["Te", "8b", 0.1617, 0.1773, 0.3781]]}}, "values": {"formation_energy_eV_per_atom": -0.046, "energy_above_hull_meV_per_atom": 19, "cohesive_energy_eV_per_atom": 3.03, "band_gap_eV": 0.31, "gap_is_direct": false, "least_direct_gap_eV": 0.35, "density_g_per_cm3": 6.04, "volume_Å3_per_atom": 30.76, "magnetic_order": "none", "formation_energy_with_spin_orbit_eV_per_atom": -0.041, "band_gap_with_spin_orbit_eV": 0.12, "least_direct_gap_with_spin_orbit_eV": 0.15, "dimensions_of_bonding": 3, "is_polar": true, "nearest_neighbours_Å": {"Ge–Te": 2.56, "Ag–Te": 2.75}, "neighbours": {"Ag": "4 Te at 2.75 to 2.78 Å [AgTe₄ tetrahedron]", "Ge": "4 Te (2 at 2.56, 1 at 2.65 and 1 at 2.71 Å) [GeTe₄ tetrahedron, angles 106 to 114°]", "Te1": "2 Ge at 2.65 and 2.71 Å and 2 Ag at 2.77 Å", "Te2": "1 Ge at 2.56 Å and 3 Ag (1 at 2.75, 1 at 2.76 and 1 at 2.78 Å)"}, "lowest_mixture_of_other_formulas": [{"formula": "Ag8GeTe6", "space_group": "Pna2_1", "share_of_atoms": 0.625, "formation_energy_eV_per_atom": -0.076, "structure_is_by_analogy": true}, {"formula": "GeTe", "space_group": "R-3m", "share_of_atoms": 0.25, "formation_energy_eV_per_atom": -0.069, "structure_is_from": "Alexandria"}, {"formula": "Te", "share_of_atoms": 0.125}], "energy_above_that_mixture_meV_per_atom": 19}, "measured": ["Measured on Ag2GeTe3 (phase not stated): band gap 0.25 eV (thermal gap, transport).", "Measured on Ag2GeTe3 (phase not stated): band gap 0.25 eV (existence of the compound disputed).", "Measured on Ag2GeTe3 (phase not stated): band gap 0.25 eV (electrical)."], "notes_on_the_results": {"notes": ["With a gap as narrow as this crystal's, r²SCAN+rVV10 can put the wrong valley lowest, as it does in Ge.", "Through its 4 Te, Ag shares corners with 7 Ag (Ag–Te–Ag 101 to 110°) and 5 Ge. Through its 4 Te, Ge shares corners with 10 Ag and 2 Ge (Ge–Te–Ge 111°).", "Another structure of this formula, one from our own calculations in space group Cc, lies 6 meV per atom below the crystal. That structure has a formation energy of −0.052 eV per atom and 30.5 Å³ per atom, and is listed with 12 atoms in its primitive cell. On its own mesh of k-points, that structure's gap is 0.2 eV in r²SCAN+rVV10 (a full calculation, which looks between those k-points, may find it up to 1 eV narrower, or closed).", "The relaxed crystal is itself among the listed phases, one built by analogy with a form of Ag₂GeS₃.", "No moments survive from a start with parallel spins.", "The band gap is indirect, from a point near k = (0, 0.07, 0) to Γ. At their nearest, the two edges' k-points lie 0.05 Å⁻¹ apart. The least direct gap lies at Γ. Here k is in the reciprocal axes of the conventional cell."]}, "run_times": {"relaxation_and_ground_state": ["The learned potential PET-MAD, first guess at the structure, which DFT may not use (12 atoms): 17 s on 4 vCPUs (AMD EPYC).", "r²SCAN+rVV10 single point, 6 runs (12 atoms): from 13 s (36 k-points, light settings) to 70 s (3×3×3 k-mesh, spin-polarised) on 4 vCPUs, summing to 3.1 min.", "r²SCAN+rVV10 relaxation (12 atoms, 60 k-points, 6 steps): 21 s on 16 vCPUs (AMD EPYC).", "r²SCAN+rVV10 single point with band energies (12 atoms, 72 k-points, bands at 76 k-points): 32 s on 16 vCPUs (AMD EPYC).", "r²SCAN+rVV10 single point with band energies, 2 runs (12 atoms, 72 k-points): 26 s (bands at 7 k-points) and 27 s (bands at 11 k-points) on 4 vCPUs (AMD EPYC).", "r²SCAN+rVV10+SOC single point with band energies, 2 runs (12 atoms, 36 k-points): 31 s (bands at 11 k-points) and 38 s (with a search for the band edges over many further k-points) on 16 vCPUs (AMD EPYC).", "Together these used 50 vCPU-minutes."]}}